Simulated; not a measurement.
{"formula": "Ce2CoTiS5", "space_group": "Cmc2_1", "property": "band gap", "method": {"name": "HSE06, without phonons or spin–orbit coupling", "program": "dft", "known_error": "In our tests on 44 magnetic insulators of 3d metals, HSE06 missed the measured gap, mostly an edge of absorption, by 0.7 eV on average, and was usually too wide."}, "notes": ["The least direct gap is taken within one spin.", "Whether the gap is direct is judged in the zone of the magnetic cell, which is twice as large as the crystal's primitive cell and folds its bands.", "HSE06 can open a false gap in a magnetic chalcogenide, pnictide or intermetallic compound of V, Cr, Fe, Co or Ni that is really a metal, or make a real gap far too wide: in one of our tests three times the measured one.", "The remaining notes are on the crystal's structure and ground state.", "r²SCAN leaves the 4f electron of trivalent Ce at the Fermi level, which can make an insulator a metal. A partly filled 4f shell has several states in r²SCAN, and a calculation can end in one that is up to 0.1 eV per atom above the lowest.", "r²SCAN's large moments can open a gap in a chalcogenide or pnictide of Fe, Co or Ni that is really a metal, as FeSe is, though a real gap may also be over twice as wide.", "r²SCAN can choose the wrong magnetic order, or give one to a crystal that really has none.", "r²SCAN puts the magnetic metals Cr, Fe and Co too low in energy beside many of their compounds, so this crystal's energy above the hull may be too high."], "caution": "The crystal's structure or ground state is in some doubt; see the notes after the results.", "structure": {"cell": {"a": 3.885, "b": 16.37, "c": 11.344}, "sites": [["Ce", "4a", 0, 0.1269, 0], ["Ce", "4a", 0, 0.1186, 0.3835], ["Co", "4a", 0, 0.4317, 0.1378], ["Ti", "4a", 0, 0.1895, 0.6966], ["S", "4a", 0, 0.0466, 0.7311], ["S", "4a", 0, 0.3057, 0.0512], ["S", "4a", 0, 0.2947, 0.347], ["S", "4a", 0, 0.3477, 0.6939], ["S", "4a", 0, 0.5002, 0.9627]], "relaxed_in": "r²SCAN", "starting_structure": "a calculated one from the Alexandria database"}, "values": {"band_gap_eV": 0.69, "gap_type": "indirect", "least_direct_gap_eV": 0.82}, "ground_state": {"method": "r²SCAN", "program": "dft", "energy_above_hull_meV_per_atom": 26, "band_gap_eV": 0.36, "magnetic_order": "ferrimagnetic"}, "notes_on_the_results": {"notes": ["Both edges belong to the majority spin.", "The remaining notes are on the crystal's structure and ground state.", "The crystal's relaxation moved far from the starting structure.", "In its magnetic order, a distortion shifts atoms by up to 0.07 Å, which is averaged out in the structure that is given."]}, "run_times": {"this_property": ["HSE06 single point with band energies, with its SCF unconverged, 2 runs (36 atoms, 12 k-points, bands at 7 k-points, spin-polarised): 3.5 to 5.5 min each on 32 vCPUs (Intel Xeon).", "PBEsol+U single point, with its SCF unconverged (36 atoms, 4 k-points, spin-polarised): 11 min on 16 vCPUs (Intel Xeon).", "PBEsol+U single point (36 atoms, 4 k-points, spin-polarised): 7.0 min on 16 vCPUs (Intel Xeon).", "PBEsol+U single point (36 atoms, 4 k-points, spin-polarised): 2.3 min on 4 vCPUs (Intel Xeon).", "PBEsol+U search for the lowest filling of the orbitals (36 atoms, 4 k-points, spin-polarised, light settings): 16 min on 4 vCPUs (Intel Xeon).", "HSE06 single point with band energies (36 atoms, 12 k-points, bands at 7 k-points, spin-polarised): 64 min on 32 vCPUs (Intel Xeon).", "Together these used 45 vCPU-hours."]}}